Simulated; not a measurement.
{"formula": "In2CrS4", "space_group": "Imma", "property": "lattice thermal conductivity", "of": {"temperature_K": 300}, "method": {"name": "the phonons' Boltzmann equation with three-phonon, four-phonon and isotope scattering but none by electrons or spins, and wave-like tunnelling between branches, on forces from r²SCAN", "program": "The DFT code, phono3py 4.13 and FourPhonon 1.3, with our own scripts for the force constants", "known_error": "In our test of r²SCAN near 300 K on 44 crystals that are bonded in three dimensions, it lay typically 13% above single crystals' measured values and 50% above polycrystals', and one in ten was off by a factor of 2. None of those was a metal or a magnet, or held hydrogen."}, "notes": ["The crystal is taken as perfectly ordered, and any mixing of its elements on one kind of site, as in a solid solution, would usually lower the conductivity, and greatly if their masses differ widely.", "The conductivity is a mean over directions, for the perfect lattice as it is at 0 K, whether or not that survives to this temperature.", "The force constants were fitted to the forces in 100 randomly displaced supercells, without the long-range forces of Born charges, which need a gap.", "The forces are those of the antiferromagnetic state that was calculated, at 0 K. Heat that the spins carry is left out, and so is their scattering of phonons. That scattering would lower the lattice's part, above all where the spins are disordered.", "In r²SCAN the crystal has no gap, or one of under 0.1 eV. Heat that electrons carry, which is most of a good metal's, is left out, and so is their scattering of phonons. In our test, InAs, InSb and black phosphorus, whose calculated gaps are under 0.1 eV, came within 13% of their measured conductivities. Cu, TiC and θ-TaN came within 15% of the lattice's part in published calculations that have that scattering, but W was 4 times as high. Al was about 2 to 3.5 times as high as published even without it. TiN, HfN, TaC and NbC, which were checked for their high values, were 4 to 9 times as high as published lattice parts.", "The strongest bonds set the cubic forces' share, which says little of a loosely held atom.", "The carriers' medians are weighted by the heat that each mode carries, and that of the free path needn't be the product of the other two. These medians follow whichever modes still carry the heat, so more scattering can raise them.", "Branches are counted from the lowest at each wavevector.", "The phonons' mesh has 630 wavevectors, and a listed mode's share of the heat is that of all its equivalent wavevectors together. The modes nearest Γ also stand for the longer waves that the mesh misses, so their shares, and those of the lowest frequencies, depend on the mesh.", "Tunnelling between branches is in the conductivity, and is left out of the shares of the heat and of the medians.", "An element's sites are numbered in the order in which the structure lists them.", "The heat capacity and the diffusivity too are the vibrations' alone.", "The supercells' electrons are smeared by 0.2 eV, which weakens any anomaly that comes from the Fermi surface.", "Wavevectors q are in the reciprocal axes of the conventional cell.", "The remaining notes are on the crystal's structure and ground state.", "r²SCAN can give a metal moments that are too large, or that the real one lacks, and can choose the wrong order."], "caution": "The crystal's structure or ground state is in some doubt; see the notes after the results.", "values": {"conductivity_W_per_m_K": 4.5, "conductivity_by_axis_W_per_m_K": {"a": 4.7, "b": 4.9, "c": 3.8}, "isotopically_pure_conductivity_W_per_m_K": 4.5, "conductivity_in_100_nm_grains_W_per_m_K": 2.5, "conductivity_by_axis_within_one_100_nm_grain_W_per_m_K": {"a": 2.6, "b": 2.8, "c": 2.0}, "frequency_below_which_heat_is_carried_in_100_nm_grains_cm-1": {"50%": 51, "90%": 155}, "percent_of_heat_by_the_lowest_three_branches_in_100_nm_grains": 62, "lattice_thermal_diffusivity_mm2_per_s": 2.6, "isochoric_heat_capacity_MJ_per_m3_K": 1.75, "heat_carriers": {"median_free_path_nm": 89, "median_speed_km_per_s": 2.5, "median_lifetime_ps": 27, "percent_of_heat_capacity_that_carries_half_the_heat": 0.44}, "frequency_below_which_heat_is_carried_cm-1": {"50%": 37, "90%": 107}, "percent_of_heat_by_frequency_cm-1": {"0 to 20": 18, "20 to 40": 36, "40 to 60": 22, "60 to 80": 7, "80 to 100": 5, "100 to 120": 4, "120 to 140": 1, "140 to 160": 1, "over 160": 5}, "percent_of_heat_by_branch": {"1": 20, "2": 37, "3": 22, "4": 1, "5": 4, "6": 1, "7 to 42": 16}, "modes_that_carry_the_most_heat": [{"branch": 3, "at": "q = (1/9, 0, 0)", "equivalent_wavevectors": 2, "frequency_cm-1": 25, "speed_km_per_s": 4.8, "lifetime_ps": 110, "percent_of_heat": 3.8}, {"branch": 3, "at": "q = (0, 1/7, 0)", "equivalent_wavevectors": 2, "frequency_cm-1": 33, "speed_km_per_s": 5.1, "lifetime_ps": 68, "percent_of_heat": 3.7}, {"branch": 2, "at": "q = (1/9, 1/7, 1/5)", "equivalent_wavevectors": 8, "frequency_cm-1": 28, "speed_km_per_s": 2.7, "lifetime_ps": 80, "percent_of_heat": 3.4}, {"branch": 2, "at": "q = (1/9, 1/7, 0)", "equivalent_wavevectors": 4, "frequency_cm-1": 23, "speed_km_per_s": 2.9, "lifetime_ps": 120, "percent_of_heat": 3.2}, {"branch": 2, "at": "q = (0, 0, 1/5)", "equivalent_wavevectors": 2, "frequency_cm-1": 16, "speed_km_per_s": 2.6, "lifetime_ps": 220, "percent_of_heat": 3.0}, {"branch": 2, "at": "q = (0, 1/7, 0)", "equivalent_wavevectors": 2, "frequency_cm-1": 17, "speed_km_per_s": 2.7, "lifetime_ps": 190, "percent_of_heat": 2.8}, {"branch": 2, "at": "q = (1/9, 0, 0)", "equivalent_wavevectors": 2, "frequency_cm-1": 14, "speed_km_per_s": 2.7, "lifetime_ps": 250, "percent_of_heat": 2.7}, {"branch": 1, "at": "q = (0, 0, 1/5)", "equivalent_wavevectors": 2, "frequency_cm-1": 16, "speed_km_per_s": 2.6, "lifetime_ps": 210, "percent_of_heat": 2.6}], "heat_capacity_weighted_anharmonic_linewidth_percent_of_frequency": 2.2, "cubic_forces_at_classical_thermal_displacements_percent_of_harmonic": 21, "four_phonon_percent_of_heat_carrying_phonons_scattering": 7, "tunnelling_percent_of_conductivity": 5}, "structure": {"cell": {"a": 7.289, "b": 7.524, "c": 11.145}, "sites": [["In", "4a", 0, 0, 0], ["In", "4e", 0, 0.25, 0.6387], ["Cr", "4c", 0.25, 0.25, 0.25], ["S", "8h", 0, 0.0293, 0.2369], ["S", "8i", 0.2463, 0.25, 0.0127]], "relaxed_in": "r²SCAN", "starting_structure": "a calculated one from the Materials Project"}, "ground_state": {"method": "r²SCAN", "program": "dft", "energy_above_hull_meV_per_atom": 45, "magnetic_order": "antiferromagnetic", "kind_of_order_is_decided_in_this_method": false}, "notes_on_the_results": {"notes": ["The conductivity would be 7% higher without four-phonon scattering, and unchanged in the relaxation-time approximation.", "Our own correction for the longest sound waves, which phono3py's mesh samples poorly, gives 16% of the conductivity.", "The grains' walls are taken to scatter every phonon. The conductivity in grains includes 0.21 W/(m K) of tunnelling, which was calculated again with the walls' scattering added to the modes' widths. The values by axis within one grain include tunnelling.", "Tunnelling isn't calculated again for the mean values without four-phonon scattering and with one isotope of each element, but is held at 0.20 W/(m K).", "By the fitted force constants, the lowest optical mode at Γ is 64 cm⁻¹, moving the atoms mostly along c, with 81% of its kinetic energy on In (71% on In1) and 15% on S (14% on S1); and the lowest mode of the waves that double the cell, at q = (1/2, 0, 1/2), is 41 cm⁻¹, with 68% of its kinetic energy on In (43% on In1 and 26% on In2) and 25% on S (13% on S2 and 12% on S1). A mode can be low because its atoms are heavy, so these shares needn't show which atom is held most loosely.", "A separate calculation of its harmonic spectrum, by frozen waves, found no imaginary mode at its own wavevectors.", "The remaining notes are on the crystal's structure and ground state.", "Learned potentials relaxed some other structures of this formula and put them higher, and DFT didn't calculate them, so one may still be lower.", "The magnetic order is undecided, since the lowest states are too close to rank with confidence.", "The ground state's bands, in r²SCAN, touch or overlap only slightly, and that functional can close a real gap."]}, "run_times": {"this_property": ["Drawing of randomly displaced supercells: 2 s on 4 vCPUs (Intel Xeon).", "r²SCAN single point, 104 runs (spin-polarised): from 20 s (42 atoms, 24 k-points) to 2.2 min (70 atoms, 30 k-points) on 16 vCPUs (AMD EPYC), summing to 1.9 h.", "phono3py and FourPhonon, phonon Boltzmann transport with three-phonon scattering and randomly sampled four-phonon processes, after a fit of force constants to given forces (14 atoms, 630 three-phonon q-points): 5.4 min on 16 vCPUs (AMD EPYC).", "Together these used 31 vCPU-hours."]}}